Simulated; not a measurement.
{"formula": "Tl3YbSe3", "space_group": "P2_1/m", "property": "Bader charges", "method": {"name": "r²SCAN+rVV10, with Bader's analysis of the density", "program": "our DFT code", "known_error": "In our tests on over 100 crystals, our DFT code's and VASP's mean charges of an element differed by 0.01 e in the median, and by about 0.3 e at most, in perchlorates, where our DFT code's match a calculation with all the electrons."}, "notes": ["Sites are numbered by element in the order of the structure's list, and are given only where an element's atoms differ by 0.05 e or more.", "A Bader charge is not an oxidation state: in a salt it's usually smaller, and in an alloy it also counts how the atoms share the space.", "Our own script averages the atoms' charges, and gives any maximum of the density on a bond between two like atoms of a non-metal or metalloid to those atoms.", "Electrons between the atoms, as in an electride, count as an atom's unless the density has a maximum there.", "The values leave out spin–orbit coupling.", "The remaining notes are on the crystal's structure and ground state.", "r²SCAN binds trivalent Yb too weakly, by about 0.6 eV for each Yb atom beyond its usual error, and divalent YbCl₂ by 0.4, in our tests against measurement. It also puts Yb's filled 4f levels too high, which narrows the gap of a compound of divalent Yb or closes it.", "r²SCAN+rVV10 can give a metal moments that are too large, or that the real one lacks, and can choose the wrong order."], "caution": "The crystal's structure or ground state is in some doubt; see the notes after the results.", "structure": {"cell": {"a": 8.619, "b": 4.186, "c": 12.012, "beta": 97.38}, "sites": [["Tl", "2e", 0.1038, 0.25, 0.3521], ["Tl", "2e", 0.172, 0.25, 0.8567], ["Tl", "2e", 0.6708, 0.25, 0.885], ["Yb", "2e", 0.6096, 0.25, 0.3826], ["Se", "2e", 0.1685, 0.25, 0.6044], ["Se", "2e", 0.5798, 0.25, 0.1458], ["Se", "2e", 0.6138, 0.25, 0.6196]], "relaxed_in": "r²SCAN+rVV10", "starting_structure": "a guess, made by putting other elements into another crystal's structure, and relaxing or resizing it with learned potentials"}, "values": {"mean_charges_e": {"Tl": 0.48, "Yb": 1.74, "Se": -1.06}, "charges_of_unlike_sites_e": {"Tl1": 0.52, "Tl2": 0.44, "Tl3": 0.48, "Se1": -1.06, "Se2": -0.97, "Se3": -1.16}, "mean_basin_volumes_Å3": {"Tl": 34.7, "Yb": 15.4, "Se": 31.7}}, "ground_state": {"method": "r²SCAN+rVV10", "program": "our DFT code", "energy_above_hull_meV_per_atom": 13, "magnetic_order": "antiferromagnetic"}, "notes_on_the_results": {"notes": ["The remaining notes are on the crystal's structure and ground state.", "With an open 4f shell on Yb, the crystal may really have a gap: in our tests r²SCAN left none in NaYbS₂, to which HSE06 gave 2.2 eV."]}, "run_times": {"this_property": ["Our DFT code, r²SCAN+rVV10 single point with Bader charges (28 atoms, 108 k-points, spin-polarised): 11 min on 16 vCPUs (Intel Xeon)."]}}